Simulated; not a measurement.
{"formula": "BaLaCuTe2Se", "space_group": "Cmcm", "property": "relaxed structure and formation energy", "method": {"name": "r²SCAN+rVV10", "program": "dft", "known_error": "On compounds with a large volume per atom in our tests, it missed measured formation enthalpies by 0.06 eV per atom and volumes by 1.7% on average. Its competing phases and elements may have used any of our builds. Put on one zero, their energies agreed within 0.13 meV per atom in nine of ten, but about one magnetic run in fifty ended in another state."}, "notes": ["A learned potential took the relaxation's first steps, and DFT finished it. No distortion of lower symmetry was looked for, except any that an order of spins or orbitals brings, so the crystal may be unstable against one.", "The values with spin–orbit coupling rest on a further run, with no atom moved. All the others leave it out.", "The hull is built from a list of measured and predicted phases of these elements, in the same method. Most of those were relaxed by a learned potential and then loosely by DFT, which in a few left the potential's cell as it was.", "In our tests the cohesive energies of 22 transition metals missed by 0.4 eV per atom on average, and a compound carries its elements' errors in proportion.", "Our list of phases has no other structure of this formula, so none was compared.", "r²SCAN+rVV10 puts Cu's and Ag's filled d levels too high, so such a compound's gap is typically 0.6 to 1.1 eV too narrow, and can close.", "With spin–orbit coupling a gap in r²SCAN+rVV10 is usually too narrow, so it needn't be nearer the real one than the gap without."], "values": {"formation_energy_eV_per_atom": -1.643, "energy_above_hull_meV_per_atom": 7, "cohesive_energy_eV_per_atom": 4.69, "band_gap_eV": 1.02, "gap_is_direct": false, "least_direct_gap_eV": 1.41, "density_g_per_cm3": 6.08, "volume_Å3_per_atom": 30.68, "magnetic_order": "none", "formation_energy_with_spin_orbit_eV_per_atom": -1.639, "band_gap_with_spin_orbit_eV": 0.89, "least_direct_gap_with_spin_orbit_eV": 1.31, "dimensions_of_bonding": 3, "is_polar": false, "nearest_neighbours_Å": {"Cu–Se": 2.62, "Cu–Te": 2.63, "La–Se": 2.96, "Ba–Se": 3.3}, "neighbours": {"Ba": "2 Se at 3.30 Å and 6 Te (4 at 3.54 and 2 at 3.80 Å)", "La": "2 Se at 2.96 Å and 4 Te at 3.19 Å [LaSe₂Te₄ octahedron]", "Cu": "2 Se at 2.62 Å and 2 Te at 2.63 Å [CuSe₂Te₂ tetrahedron, angles 101 to 116°]", "Te": "1 Cu at 2.63 Å, 2 La at 3.19 Å and 3 Ba (2 at 3.54 and 1 at 3.80 Å)", "Se": "2 Cu at 2.62 Å (116° apart), 2 La at 2.96 Å and 2 Ba at 3.30 Å"}, "shortest_distances_of_other_pairs_Å": {"La–Cu": 3.62, "Ba–Cu": 3.83}, "lowest_mixture_of_other_formulas": [{"formula": "LaCuTeSe", "space_group": "P2_1/c", "share_of_atoms": 0.667, "formation_energy_eV_per_atom": -1.419, "structure_is_from": "OQMD"}, {"formula": "BaTe", "space_group": "Fm-3m", "share_of_atoms": 0.333, "formation_energy_eV_per_atom": -2.114, "structure_is_from": "the Materials Project"}], "energy_above_that_mixture_meV_per_atom": 7}, "structure": {"cell": {"a": 4.448, "b": 14.692, "c": 11.268}, "sites": [["Ba", "4c", 0, 0.272, 0.25], ["La", "4a", 0, 0, 0], ["Cu", "4c", 0, 0.5324, 0.25], ["Te", "8f", 0, 0.3542, 0.5698], ["Se", "4c", 0, 0.9379, 0.25]], "relaxed_in": "r²SCAN+rVV10", "before_relaxation": {"source": "a calculated one from the Open Quantum Materials Database", "space_group": "Cmcm", "cell": {"a": 4.468, "b": 14.871, "c": 11.288}, "sites": [["Ba", "4c", 0, 0.2708, 0.25], ["La", "4a", 0, 0, 0], ["Cu", "4c", 0, 0.53, 0.25], ["Te", "8f", 0, 0.3557, 0.5694], ["Se", "4c", 0, 0.9365, 0.25]]}}, "notes_on_the_results": {"notes": ["Through its 6 Te and 2 Se, Ba shares faces with 2 Ba, edges with 4 Ba, 6 La and 3 Cu, and corners with 4 La and 4 Cu. Through its 4 Te and 2 Se, La shares edges with 6 Ba, 2 La and 4 Cu, and corners with 4 Ba and 2 La (La–Se–La 144°). Through its 2 Te and 2 Se, Cu shares edges with 3 Ba and 4 La, and corners with 4 Ba and 2 Cu (Cu–Se–Cu 116°).", "The formation energy is relative to bcc Ba, double hcp La, fcc Cu, trigonal Te and trigonal Se.", "No moments survive from a start with parallel spins.", "The band gap is indirect, from Γ to the zone-boundary point k = (0, 1, 0). The least direct gap lies at a point near k = (0, 0.82, 0). Here k is in the reciprocal axes of the conventional cell."]}, "run_times": {"relaxation_and_ground_state": ["The learned potential PET-MAD, first guess at the structure, which DFT may not use (12 atoms): 14 s on 4 vCPUs (AMD EPYC).", "r²SCAN+rVV10 single point, 3 runs (12 atoms): from 17 s (24 k-points, spin-polarised) to 25 s (24 k-points) on 4 vCPUs, summing to 64 s.", "r²SCAN+rVV10 relaxation (12 atoms, 24 k-points, 7 steps): 27 s on 4 vCPUs (AMD EPYC).", "r²SCAN+rVV10 single point with band energies (12 atoms, 24 k-points, bands at 62 k-points): 12 s on 16 vCPUs (AMD EPYC).", "r²SCAN+rVV10 single point with band energies, 2 runs (12 atoms, 24 k-points): 13 s (bands at 7 k-points) and 17 s (bands at 23 k-points) on 4 vCPUs (AMD EPYC).", "r²SCAN+rVV10+SOC single point with band energies, 2 runs (12 atoms, 24 k-points): 14 s (bands at 12 k-points) and 22 s (with a search for the band edges over many further k-points) on 16 vCPUs (AMD EPYC).", "Together these used 22 vCPU-minutes."]}}